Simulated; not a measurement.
{"formula": "AuZn", "space_group": "Pm-3m", "property": "surface energy and work function", "of": {"face": "(1 1 1)", "terminations": ["Zn, with Au at 0.91 Å beneath it as cut", "Au, with Zn at 0.91 Å beneath it as cut"]}, "method": {"name": "r²SCAN on a slab", "program": "dft", "known_error": "In our r²SCAN tests, work functions were 0.2 eV too low on average and up to 0.7 (37 faces of 16 crystals), and five elements' mean surface energies within 21% of measurement; compounds' are untested."}, "notes": ["The surface stress is rough: in our test on one face of a metal, it went from 0.8 to 1.9 N/m with the mesh and the thickness.", "The cut breaks 35.0 Au–Zn (2.73 Å), 17.5 Au–Au (3.15 Å) and 17.5 Zn–Zn (3.15 Å) bonds per nm², for the two new faces together.", "The slab's two sides differ, so its energy and stress are their means, and any pair of numbers is in the order of the terminations.", "The slab is bare and stoichiometric. A learned potential (PET-OMat) chose its cut and starting positions, from which r²SCAN relaxed it, with its middle held. A reconstruction may have been missed, and no other thickness was tried.", "The values leave out spin–orbit coupling.", "The remaining notes are on the crystal's structure and ground state.", "A real form can lie above another if it is made at high pressure or temperature. DFT can also misrank two forms, as r²SCAN puts rutile above anatase, and hcp Co above bcc."], "caution": "Some of these results are doubtful; see the notes after them.", "structure": {"cell": {"a": 3.148}, "sites": [["Au", "1a", 0, 0, 0], ["Zn", "1b", 0.5, 0.5, 0.5]], "relaxed_in": "r²SCAN", "starting_structure": "a measured one from the Crystallography Open Database", "slab": {"atoms": 18, "thickness_A": 16.4, "surface_cell": {"a": 4.45, "b": 4.45, "gamma": 60.0}}}, "values": {"mean_surface_energy_J_per_m2": 0.95, "work_function_eV": [4.36, 4.59], "mean_tensile_surface_stress_averaged_over_directions_N_per_m": 0.5, "outer_atoms_move_out_from_slab_middle_A": [{"Zn": -0.52}, {"Au": -0.3}]}, "ground_state": {"method": "r²SCAN", "program": "dft", "energy_above_hull_meV_per_atom": 10, "magnetic_order": "none"}, "notes_on_the_results": {"notes": ["Relaxing moves Zn atoms by up to 1.7 Å, so the values are of a face that has rearranged, and may no longer end as it was cut.", "Another cut of this face gives 1.0 J/m².", "Another cut of this face gives 0.95 J/m².", "The remaining notes are on the crystal's structure and ground state.", "The crystal lies 10 meV per atom above another structure of this formula, one built by analogy with a form of AuBe, in space group P2_13."]}, "run_times": {"this_property": ["The learned potential PET-OMat, first guess at the structure, which DFT may not use (2 atoms): 10 s on 4 vCPUs (AMD EPYC).", "The learned potential PET-OMat, screening and relaxations of candidate slabs, 3 runs (at most 112 atoms): from 31 s (1 face) to 2.2 min (7 faces) on 16 vCPUs (AMD EPYC), summing to 3.8 min.", "r²SCAN relaxation in a fixed cell, 6 runs (cell with vacuum): from 16 s (14 atoms, 108 k-points, 4 steps) to 76 s (36 atoms, 45 k-points, 8 steps) on 16 vCPUs (AMD EPYC), summing to 3.9 min.", "r²SCAN single point, 6 runs (cell with vacuum): from 17 s (14 atoms, 234 k-points) to 54 s (36 atoms, 104 k-points) on 16 vCPUs (AMD EPYC), summing to 3.4 min.", "r²SCAN single point, 4 runs: from 24 s (4 atoms, 3,402 k-points) to 73 s (4 atoms, 3,744 k-points) on 4 vCPUs (AMD EPYC), summing to 2.6 min.", "Together these used 3.1 vCPU-hours.", "These runs were for 6 cuts of its faces together."]}}